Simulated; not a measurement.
{"series": "A vacancy on P's site in different crystals, at a charge of +3, as a scatterer of heat", "what_changes": "the host, in order of its own conductivity", "about": "These values are gathered from the members' own records, and the series may have further members that aren't given here. A pair of members is compared in the methods that have both. The methods disagree on it if two put it in opposite orders, each by more than any stated margin, and it's otherwise too close to tell if one is within that margin. Signs are counted likewise. A percentage is null where the mean size is within the margin. Agreement between methods doesn't show that they're right.", "quantities": [{"quantity": "the thermal resistivity that 1e20 defects per cm³ add at 300 K, in m K/kW", "methods_and_checks": ["Each value is from VASP's force constants in that method, our T-matrix for one defect, and phono3py's Boltzmann equation, with our own sum over the three lowest branches. HSE06 and PBEsol take part of their force constants from r²SCAN, so the three aren't independent. Scattering by free carriers is left out, and for dopants that give them the measured added resistivity is typically four times r²SCAN's. For other impurities r²SCAN's is typically off by a factor of 1.6, either way. Both missed our pass mark of 1.5. Defects nearly always lower the conductivity, so the tally of signs says little here."], "members": [{"member": "InP", "r²SCAN": 47.9, "HSE06": 44.4, "PBEsol": 53.1}, {"member": "GaP", "r²SCAN": 26.5, "HSE06": 25.3, "PBEsol": 27.2}, {"member": "AlP", "r²SCAN": 17.2, "HSE06": 17.2, "PBEsol": 18.5}], "agreement": {"all methods": {"on_each_member's_sign": {"agree": 3, "disagree": 0}, "on_each_pair's_order": {"agree": 3, "disagree": 0}}, "HSE06 against r²SCAN": {"on_each_member's_sign": {"agree": 3, "disagree": 0}, "on_each_pair's_order": {"agree": 3, "disagree": 0}, "mean_difference": -1.57, "mean_absolute_difference_as_percent_of_the_mean_size": 5.1, "mean_absolute_difference_in_changes_between_members_as_percent_of_their_mean_size": 11.4}, "PBEsol against r²SCAN": {"on_each_member's_sign": {"agree": 3, "disagree": 0}, "on_each_pair's_order": {"agree": 3, "disagree": 0}, "mean_difference": 2.4, "mean_absolute_difference_as_percent_of_the_mean_size": 7.9, "mean_absolute_difference_in_changes_between_members_as_percent_of_their_mean_size": 14.7}}}, {"quantity": "the fall in the conductivity, as a mean over directions, at 300 K with 1e20 defects per cm³, in per cent", "methods_and_checks": ["Each value is from VASP's force constants in that method, our T-matrix for one defect, and phono3py's Boltzmann equation, with our own sum over the three lowest branches. HSE06 and PBEsol take part of their force constants from r²SCAN, so the three aren't independent. Scattering by free carriers is left out, and for dopants that give them the measured added resistivity is typically four times r²SCAN's. For other impurities r²SCAN's is typically off by a factor of 1.6, either way. Both missed our pass mark of 1.5. Defects nearly always lower the conductivity, so the tally of signs says little here."], "members": [{"member": "InP", "r²SCAN": 75.2, "HSE06": 75.7, "PBEsol": 73.6}, {"member": "GaP", "r²SCAN": 73.1, "HSE06": 74.1, "PBEsol": 72.8}, {"member": "AlP", "r²SCAN": 64.9, "HSE06": 64.8, "PBEsol": 61.0}], "agreement": {"margin": 1.0, "all methods": {"on_each_member's_sign": {"agree": 3, "disagree": 0}, "on_each_pair's_order": {"agree": 2, "disagree": 0, "too_close_to_tell": 1}}, "HSE06 against r²SCAN": {"on_each_member's_sign": {"agree": 3, "disagree": 0}, "on_each_pair's_order": {"agree": 3, "disagree": 0}, "mean_difference": 0.467, "mean_absolute_difference_as_percent_of_the_mean_size": 0.8, "mean_absolute_difference_in_changes_between_members_as_percent_of_their_mean_size": 10.7}, "PBEsol against r²SCAN": {"on_each_member's_sign": {"agree": 3, "disagree": 0}, "on_each_pair's_order": {"agree": 2, "disagree": 0, "too_close_to_tell": 1}, "mean_difference": -1.93, "mean_absolute_difference_as_percent_of_the_mean_size": 2.7, "mean_absolute_difference_in_changes_between_members_as_percent_of_their_mean_size": 35.0}}}]}